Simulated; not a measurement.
{"formula": "WB2", "space_group": "P6_3/mmc", "property": "dilute substitutional solute", "of": {"solute": "Sc", "on_the_site_of": "W"}, "method": {"name": "r²SCAN supercell, relaxed in a fixed cell and corrected for its strain", "program": "dft", "known_error": "In pure non-magnetic metals, plain r²SCAN missed 22 measured heats of solution by 0.13 eV on average and up to 0.5, 32 changes of volume by 0.6 Å³ and up to 3.8, with transition metals' the worst, and 18 bindings with a vacancy by 0.07 eV and up to 0.2, and all three heats at saturation were 0.3 to 0.7 eV too high; no compound was checked."}, "notes": ["One atom of Sc took the place of one of W in a supercell of 108 atoms that repeats every 9.0 Å, and the atoms were relaxed in the fixed cell.", "The values leave out spin–orbit coupling.", "The remaining notes are on the crystal's structure and ground state.", "A real form can lie above another if it is made at high pressure or temperature. DFT can also misrank two forms, as r²SCAN puts rutile above anatase, and hcp Co above bcc."], "values": {"replaces": "W", "heat_of_solution_from_its_element_eV": -1.83, "chemical_potential_of_the_replaced_atom_for_that_heat_from_its_element_eV": -0.51, "heat_of_solution_at_saturation_eV": 1.02, "change_of_volume_Å3_per_solute_atom": 2.7}, "structure": {"cell": {"a": 3.01, "c": 13.971}, "sites": [["W", "4f", "1/3", "2/3", 0.6354], ["B", "2b", 0, 0, 0.25], ["B", "2c", "1/3", "2/3", 0.25], ["B", "4f", "1/3", "2/3", 0.0232]], "relaxed_in": "r²SCAN", "starting_structure": "a measured one from the Crystallography Open Database"}, "ground_state": {"method": "r²SCAN", "program": "dft", "energy_above_hull_meV_per_atom": 34, "magnetic_order": "none"}, "notes_on_the_results": {"notes": ["Its heat of solution on W is −1.83 eV, counted from hcp Sc (space group P6_3/mmc, ferromagnetic in r²SCAN, unlike the real metal; the moments lower that metal by about 40 meV per Sc atom), so dissolving it gives off heat. That is for the growth of the host that favours the solute most, with a chemical potential, counted from the element at 0 K, of −0.51 eV for W, in equilibrium with solid WB₃ (structure by analogy) and solid WB from the Materials Project. At saturation the heat on W is 1.02 eV, with chemical potentials, counted from the elements at 0 K, of −2.85 eV for Sc and −0.51 eV for W, in equilibrium with solid WB₃ (structure by analogy), solid WB from the Materials Project and solid ScW₂B₆ from our own calculations. That heat depends on how stable solid WB₃ and solid ScW₂B₆ really are, for which only a predicted structure was used. The higher the heat at saturation, the less dissolves there. The other elements' sites weren't calculated, and may be cheaper.", "Relaxing moves the nearest atoms: 10 B by 0.02 Å outwards on average. The Sc stays on the site, and as nearest neighbours has 10 B at 2.24 to 2.39 Å. By the cell's stress and the host's bulk modulus, each atom of Sc would swell the crystal by 2.7 Å³, or 30% of a mean atom's volume. The Sc has next to no moment.", "No site between the atoms was calculated. The cell was relaxed again after the Sc had been pushed 0.3 Å off its place, so that no symmetry could hold it. That gained no more than 0.02 eV. A lower form may still have been missed. Zero-point motion and the entropy of vibrations are left out.", "The remaining notes are on the crystal's structure and ground state.", "The crystal lies 34 meV per atom above another structure of this formula, one from our own calculations in space group P6_3/mmc too but with its atoms arranged differently."]}, "run_times": {"this_property": ["Choice of a supercell: 2 s on 16 vCPUs (AMD EPYC).", "r²SCAN single point (12 atoms, 2,205 k-points): 9 s on 16 vCPUs (AMD EPYC).", "r²SCAN single point, 4 runs: from 7 s (12 atoms, 2,205 k-points) to 2.3 min (108 atoms, 245 k-points) on 16 vCPUs (AMD EPYC), summing to 3.4 min.", "r²SCAN relaxation in a fixed cell, 3 runs (108 atoms, 18 k-points): from 38 s (4 steps) to 85 s (5 steps) on 16 vCPUs (AMD EPYC), summing to 2.8 min.", "Together these used 1.7 vCPU-hours.", "Its runs, timed or not, include those on the perfect crystal, but not any shared ones behind its elements' energies and its competing phases."]}}